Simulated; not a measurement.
{"formula": "Ca2PdPt3As4", "space_group": "P-4m2", "property": "plasma frequency and Fermi velocity", "method": {"name": "r²SCAN", "program": "The DFT code and BoltzTraP2 26.3.1", "known_error": "In our tests on 28 metals, its plasma frequencies missed the measured ones by 13% in the median and were mostly too high, most of all in the magnets Fe and FeSn, at 1.7 and 2.6 times the measured."}, "notes": ["BoltzTraP2 interpolated the bands from 276 irreducible k-points. The sums over the Fermi surface are at 300 K, without spin–orbit coupling. The plasma frequency is Drude's, unscreened. All electrons are taken to have one mean free path λ, which isn't calculated. Correlations that make electrons heavier are left out."], "structure": {"cell": {"a": 4.386, "c": 9.985}, "sites": [["Ca", "2g", 0, 0.5, 0.2477], ["Pd", "1a", 0, 0, 0], ["Pt", "1b", 0.5, 0.5, 0], ["Pt", "2g", 0, 0.5, 0.623], ["As", "1c", 0.5, 0.5, 0.5], ["As", "1d", 0, 0, 0.5], ["As", "2g", 0, 0.5, 0.8665]], "relaxed_in": "r²SCAN", "starting_structure": "a calculated one from the Alexandria database"}, "values": {"plasma_frequency_eV": 3.94, "rms_fermi_velocity_1e5_m_per_s": 4.93, "resistivity_times_mean_free_path_1e-16_ohm_m2": 18.1, "lowest_plasma_frequency_eV": 3.24, "highest_plasma_frequency_eV": 4.25, "resistivity_times_mean_free_path_along_best_axis_1e-16_ohm_m2": 15.4, "resistivity_times_mean_free_path_along_worst_axis_1e-16_ohm_m2": 28.0}, "ground_state": {"method": "r²SCAN", "program": "dft", "energy_above_hull_meV_per_atom": 98, "magnetic_order": "none"}, "notes_on_the_results": {"notes": ["The plasma frequency is 4.25 eV in the ab plane and 3.24 along c, with a root mean square of 3.94. On their own k-mesh, these sums have 0.47 states per eV and atom at the Fermi level.", "The resistivity times λ is 15.4 × 10⁻¹⁶ Ω m² in the ab plane and 28.0 along c, with a harmonic mean of 18.1."]}, "run_times": {"this_property": ["r²SCAN single point with band energies (10 atoms, 256 k-points, bands at 50 k-points): 27 s on 4 vCPUs (AMD EPYC).", "r²SCAN single point with band energies, 4 runs (10 atoms, 256 k-points): from 16 s (bands at 126 k-points) to 34 s (bands at 320 k-points) on 16 vCPUs (AMD EPYC), summing to 1.7 min.", "BoltzTraP2, band interpolation and Boltzmann transport, 3 runs (10 atoms, 5 bands): from 5 s (276 irreducible k-points) to 7 s (50 irreducible k-points) on 4 vCPUs (AMD EPYC), summing to 18 s.", "Together these used 30 vCPU-minutes."]}}